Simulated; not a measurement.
{"property": "binding of a point defect to a dislocation", "host": "AlP", "host_structure": "zinc-blende", "dislocation": "30° Shockley partial", "burgers_vector": "1/6⟨112⟩, 2.24 Å long", "line": "⟨110⟩", "glide_plane": "{111}", "core": "P core", "form": "glide set, with its core atoms paired along the line", "defect": "Cd in place of Al", "series": ["Substitutes for Al, and its vacancy, at the 30° Shockley partial (P core) in AlP, by defect", "Cd in place of Al at the dislocations of AlP, by dislocation"], "definition": "The defect's energy in the perfect crystal less that at its best place found at the core, each over the same cell without it, so that a positive value means attraction. The defect is defined by the atoms added and removed, and may take any shape. The main value has the Fermi level at the middle of each method's own gap, and on each side the charge that HSE06 makes stable there, among those found. The cores' own bands keep their filling.", "cell": "A periodic cell of 576 atoms, 15.5 Å long along the line, has two straight dislocations of opposite sign, joined by a ribbon of intrinsic stacking fault. Each lies 19 Å from the nearest other, and the cell was strained to cancel its mean stress, except along the line. The two cores are chemically unlike, and can carry opposite charges, which shifts each one's electrostatic potential. One dislocation takes the defect.", "method": "Plane-wave PAW DFT in our DFT code, at 0 K, with no vibrations or spin–orbit coupling. Every run has a cutoff of 330 eV (the middle of its fade, and below the program's default for many elements) and Gaussian smearing of 0.01 eV. r²SCAN relaxed the structures, at its own lattice. The values in HSE06 and a dielectric-dependent r²SCAN hybrid (13.6% exact exchange, which is 1/ε∞ in r²SCAN) are single points on those. Each supercell's energy follows our DFT code's search for lower electronic states, magnetic ones included. The reference is a perfect supercell of 576 atoms with the same length along the line. Forces are under 0.02 eV/Å, at the k-point (¼, ¼, ¼). Charged cells have Kumagai and Oba's correction, with r²SCAN's static permittivity (a mean of 9.5), and the two cells are aligned by the potential at the atoms farthest from the cores. A charge counts only where our own test finds its carriers bound to the defect, and not spread through the cell or along a core. A carrier that only a hybrid's own relaxation would trap is missed.", "search": "At the core the learned potential PET-MAD made 67 relaxations, from unlike sites and from random leaps. At each charge of the main search another learned potential relaxed 47 starts. DFT relaxed 22 structures: the lowest of those and some sites picked for their strain or bonding, and at other charges its own lowest and some with a bond opened. The perfect crystal was searched likewise, with 8 in DFT.", "known_errors": "This kind of calculation missed its small check against measurements. In Si, r²SCAN binds neutral O 44% and neutral B 90% more strongly than measured, and neutral Au 53% more weakly, though measurements average over sites. A weaker check of sites, mostly against images of nitride alloys, passed with 9 of 10: in eight cases in GaN, AlN and diamond (four from one experiment) r²SCAN puts the solute on the observed side of the core, as its size alone would, and in GaN it picks the dislocation that gathers more Al, but not the one that gathers more Mg. Binding energies in other hosts, and the charge levels, are unchecked. In 15 repeats, a cell with 1.8 times the atoms changed r²SCAN's binding by 0.025 eV (3%) on average, and by up to 0.08 eV (20%) for a charged dopant in GaAs. In 5, a longer line changed it by 0.016 eV (1%) on average. In 29 random cases, two searches from different seeds, one twice as wide and neither with exchanges of atoms, gave main values within 0.05 eV in 25. For a vacancy and an interstitial in SiC they differed by 0.6 and 0.7 eV (19 and 66%). In 6 cases the energy at some charge differed by over 0.1 eV, so the other charges and the levels are less sure. On 67 bindings in 14 semiconductors, r²SCAN in VASP differed by 0.024 eV (2%) on average, and at most by 0.18 eV (43%), for Cu in InP. That leaves out five in which VASP ended in another spin state, and those in which it gave no value. In 58 tests of r²SCAN, PBEsol and RPBE on small cells, these settings gave forces within 0.5% of those at 600 eV with the default cores.", "doubts": ["A charged defect's binding here includes the electrostatic potential of a charged line, which depends on the distance to the other core, and in a real crystal on its screening.", "Some of these results are doubtful; see the notes after them."], "charge": {"at_the_core": -1, "in_the_perfect_crystal": -1}, "binding_energy_eV": {"r²SCAN": 0.63, "HSE06": 0.64, "dielectric-dependent r²SCAN hybrid": 0.65}, "agreement": "All find attraction. They span 0.02 eV, or 3% of their mean size.", "by_charge": {"+3": {"r²SCAN at the core": "not calculated", "r²SCAN in the perfect crystal": "leaves holes in a band"}, "+2": {"r²SCAN at the core": "not calculated", "r²SCAN in the perfect crystal": "leaves holes in a band"}, "+1": {"r²SCAN at the core": "changes the other dislocation's bonds, probably by passing carriers to it", "r²SCAN in the perfect crystal": "4 P at 2.52–2.54 Å, 2.0 μB"}, "0": {"r²SCAN at the core": "changes the other dislocation's bonds, probably by passing carriers to it", "r²SCAN in the perfect crystal": "4 P at 2.51–2.59 Å, 1.0 μB"}, "−1": {"r²SCAN at the core": "4 P at 2.54–2.60 Å, 0.0 μB", "r²SCAN in the perfect crystal": "4 P at 2.52 Å, 0.0 μB", "binding_eV": {"r²SCAN": 0.63, "HSE06": 0.64}}, "−2": {"r²SCAN at the core": "4 P at 2.54–2.61 Å, 1.0 μB, but not stable while the clean core is neutral, so the core itself may hold these carriers", "r²SCAN in the perfect crystal": "not calculated"}, "−3": {"r²SCAN at the core": "4 P at 2.52–2.58 Å, 0.0 μB, but not stable while the clean core is neutral, so the core itself may hold these carriers", "r²SCAN in the perfect crystal": "not calculated"}}, "charge_levels": {"about": "Transitions between the charges that count, in eV above the perfect crystal's valence edge, so with no shallow, hydrogen-like ones. HSE06 has only the charges that r²SCAN makes stable in or near its gap, at the core or in the crystal. The core's are given only within the window in which the clean core stays neutral, as judged by the clean array's bands and by opening a bond to trap two carriers.", "r²SCAN": {"crystal's_gap": 1.92, "in_the_perfect_crystal": {"0/−1": 0.22}, "window": [1.04, 1.38], "at_the_core": "none found", "binding_eV_with_the_Fermi_level_at_the_window's_ends": [0.63, 0.63]}, "HSE06": {"crystal's_gap": 2.28, "in_the_perfect_crystal": {"0/−1": 0.32}, "window": [1.08, 1.72], "at_the_core": "none found", "binding_eV_with_the_Fermi_level_at_the_window's_ends": [0.64, 0.64]}}, "by_place": {"about": "r²SCAN's binding at each unlike place that it relaxed, with the charge −1 there and in the perfect crystal. It leaves out 1 where the defect didn't hold that charge or the other dislocation changed, which may be lower.", "columns": ["x from the core's middle (Å)", "y", "the clean site's volume (% over the crystal's)", "nearest atoms", "binding (eV)"], "rows": [[1.7, 0.2, 8.7, "4 P at 2.54–2.60 Å", 0.63], [-2.2, 0.3, 8.1, "4 P at 2.53–2.59 Å", 0.62], [0.4, 3.3, 2.9, "4 P at 2.52–2.58 Å", 0.53], [2.0, 0.3, -0.5, "4 P at 2.49–2.53 Å", 0.23], [-8.6, 9.8, 0.1, "4 P at 2.52 Å", -0.01, "between the dislocations"], [0.9, -6.3, -2.7, "4 P at 2.49–2.50 Å", -0.13]]}, "structures_in_r²SCAN": {"about": "Of the main states. Atoms are given in Å from the guest, with z along the line, and at the core y normal to {111}. The crystal's nearest neighbours are 2.37 Å apart. A Löwdin charge depends on its basis, and suits only a comparison of the two places.", "clean_core": {"period_ang": 7.75, "in_7.75_ang_of_line": {"rings_of_3_4_5_or_7_atoms": {"5": 3}, "atoms_without_their_four_usual_neighbours": {"P bonded to 3 Al and 1 P": 2}}, "shortest_and_longest_bonds_ang": {"Al–P": [2.32, 2.46], "P–P": [2.28, 2.28]}, "least_and_greatest_bond_angle_deg": [90, 125]}, "at_the_core": {"ang_from_the_core's_middle": 1.8, "side": "level with its middle", "clean_site's_Voronoi_volume_percent_over_the_crystal's": 8.7, "clean_site's_neighbours": {"P": 4}, "electron's_potential_energy_at_the_clean_site_over_the_far_atoms'_eV": -0.55, "nearest_atoms": "4 P at 2.54–2.60 Å", "ang_off_its_site": 0.06, "host_atoms_that_moved_over_0.3_bonds": 0, "Lowdin_charge_e": 1.3, "moment_added_to_the_cell_muB": 0.0, "charge_correction_eV": 0.08, "atoms": ["Cd 0.00 0.00 0.00", "P -0.23 2.46 -0.59", "P 1.37 -0.89 1.95", "P 1.17 -0.81 -2.11", "P -2.09 -1.01 1.18", "Al -1.39 3.12 1.30", "Al 0.15 -0.01 3.71", "Al 2.02 3.17 -0.45", "Al -2.02 -3.26 0.44", "Al 1.31 -3.14 -1.89", "Al 3.47 0.01 1.77", "Al 3.36 0.01 -2.13", "P -0.18 2.32 3.30", "Al 1.38 -3.21 2.03", "P -1.97 -0.99 3.42", "Al 0.19 0.00 -4.08", "Al -4.10 0.03 0.74"]}, "in_the_perfect_crystal": {"nearest_atoms": "4 P at 2.52 Å", "ang_off_its_site": 0.0, "host_atoms_that_moved_over_0.3_bonds": 0, "Lowdin_charge_e": 1.32, "moment_added_to_the_cell_muB": 0.0, "charge_correction_eV": 0.08, "atoms": ["Cd 0.00 0.00 0.00", "P 1.19 -0.84 2.05", "P 1.19 -0.84 -2.05", "P -2.38 -0.84 0.00", "P 0.00 2.52 0.00", "Al 0.02 -0.02 -3.88", "Al 0.02 -0.02 3.88", "Al -3.38 -0.02 -1.93", "Al -1.11 3.19 -1.93", "Al -3.38 -0.02 1.93", "Al -1.11 3.19 1.93", "Al -2.26 -3.17 0.00", "Al 2.23 3.19 0.00", "Al 3.36 -0.02 -1.96", "Al 1.14 -3.17 -1.96", "Al 1.14 -3.17 1.96", "Al 3.36 -0.02 1.96"]}}, "notes_on_the_results": {"doubts": ["In r²SCAN the clean cell would itself take up charge at that Fermi level, so the neutral line isn't the true reference there."]}, "run_times": ["r²SCAN relaxation of the host alone in the dipole's cell, with a search for lower electronic states, in our DFT code (576 atoms): 26 s on one H100.", "a search of a defect's sites and shapes, with the learned potential PET-MAD, 2 runs (576 atoms): 212 to 227 s each on 16 vCPUs (AMD EPYC).", "r²SCAN relaxation of the defect in the dipole's cell, with a search for lower electronic states, in our DFT code, 22 runs (576 atoms): 26 to 145 s each on one H100.", "relaxations with a learned potential, and not DFT, 10 runs (576 atoms): 2 to 6 s each on one shared H100.", "r²SCAN relaxation of the host after the guest has left, in the dipole's cell, with a search for lower electronic states, in our DFT code, 2 runs (576 atoms): 41 to 44 s each on one H100.", "HSE06 single point of the defect in the dipole's cell, with a search for lower electronic states, in our DFT code, 3 runs (576 atoms): 47 to 51 s each on one H100.", "HSE06 single point of the host alone in the dipole's cell, with a search for lower electronic states, in our DFT code (576 atoms): 45 s on one H100.", "r²SCAN relaxation of carriers that the clean core traps, in the dipole's cell, with a search for lower electronic states, in our DFT code, 2 runs (576 atoms): 28 to 35 s each on one H100.", "HSE06 single point of carriers that the clean core traps, in the dipole's cell, with a search for lower electronic states, in our DFT code (576 atoms): 48 s on one H100.", "dielectric-dependent r²SCAN hybrid single point of the defect in the dipole's cell, with a search for lower electronic states, in our DFT code (576 atoms): 70 s on one H100.", "dielectric-dependent r²SCAN hybrid single point of the host alone in the dipole's cell, with a search for lower electronic states, in our DFT code (576 atoms): 65 s on one H100.", "r²SCAN relaxation of the host alone in the perfect supercell, with a search for lower electronic states, in our DFT code (576 atoms): 24 s on one H100.", "r²SCAN relaxation of the defect in the perfect supercell, with a search for lower electronic states, in our DFT code, 8 runs (576 atoms): 25 to 106 s each on one H100.", "HSE06 single point of the defect in the perfect supercell, with a search for lower electronic states, in our DFT code, 3 runs (576 atoms): 48 to 231 s each on one H100.", "HSE06 single point of the host alone in the perfect supercell, with a search for lower electronic states, in our DFT code (576 atoms): 44 s on one H100.", "dielectric-dependent r²SCAN hybrid single point of the defect in the perfect supercell, with a search for lower electronic states, in our DFT code (576 atoms): 72 s on one H100.", "dielectric-dependent r²SCAN hybrid single point of the host alone in the perfect supercell, with a search for lower electronic states, in our DFT code (576 atoms): 68 s on one H100."]}